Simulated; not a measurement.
{"formula": "C7H7NO3", "space_group": "P-1", "property": "orbital make-up of the electronic states", "method": {"name": "r²SCAN+rVV10, with Löwdin's projections of the states", "program": "our DFT code", "known_error": "In our tests on 61 crystals, our DFT code and VASP agreed within 0.05 eV on a centre and 1 point on a share nine times in ten, but another choice of orbitals often changes a share by 10 to 60% of itself, and typically moves a centre by 0.1 eV, or by 0.3 for an early metal's d and 0.7 for a metal's p."}, "notes": ["Our DFT code projects the states on free atoms' orbitals, made orthogonal by Löwdin's method, and our own script averages over energy, so counts and shares are approximate.", "A shell's centre is the mean energy of the middle 80% of its filled states, over all its element's atoms, and its marks are the means around their 10% and 90% points. Its count includes its share of the bonds, so a formally empty shell has one too.", "What a shell has below the lowest energy that is counted, as in the 2s bands of N, O and F, is left out, so its count can be short.", "Energies are from the valence-band top, and states are counted down to −12 eV. A shell may have gaps between its marks, so its centre is a mean and needn't be a level. Weight in a distant band can pull a mark far out, and the centre too.", "The shares of the highest filled and the lowest empty state are means over any states that are degenerate with them. Those within 0.3 eV can differ, since a flatter band nearby can outweigh that state.", "The rest of the states lies in shells that aren't named, such as most elements' outer s, or in no orbital, as between the atoms.", "The remaining notes are on the crystal's structure and ground state.", "In a crystal of molecules, the gap in r²SCAN+rVV10 was typically 35 to 45% narrower than by G₀W₀ in our tests."], "values": {"filled_shells": {"C 2p": {"electrons_per_atom": 2.8, "centre_eV": -4.6, "lower_mark_eV": -9.2, "upper_mark_eV": -0.9}, "H 1s": {"electrons_per_atom": 0.7, "centre_eV": -5.59, "lower_mark_eV": -10.0, "upper_mark_eV": -2.0}, "O 2p": {"electrons_per_atom": 4.5, "centre_eV": -3.61, "lower_mark_eV": -8.3, "upper_mark_eV": -1.0}, "N 2p": {"electrons_per_atom": 1.9, "centre_eV": -7.97, "lower_mark_eV": -8.7, "upper_mark_eV": -6.3}}, "shares_within_0.3_eV_of_the_valence_band_top_percent": {"C 2p": 57, "O 2p": 32, "H 1s": 10, "the rest": 1}, "shares_within_0.3_eV_of_the_conduction_band_bottom_percent": {"O 2p": 42, "N 2p": 28, "C 2p": 26, "H 1s": 2, "the rest": 3}, "shares_of_the_highest_filled_state_percent": {"C 2p": 59, "O 2p": 31, "H 1s": 10, "the rest": 1}, "shares_of_the_lowest_empty_state_percent": {"O 2p": 40, "C 2p": 29, "N 2p": 26, "H 1s": 3, "the rest": 3}}, "structure": {"cell": {"a": 6.127, "b": 7.178, "c": 7.694, "alpha": 111.05, "beta": 93.26, "gamma": 92.07}, "sites": [["C", "2i", 0.0645, 0.1641, 0.2921], ["C", "2i", 0.0766, 0.6753, 0.3491], ["C", "2i", 0.1273, 0.2445, 0.6195], ["C", "2i", 0.1412, 0.756, 0.6808], ["C", "2i", 0.2004, 0.1631, 0.4411], ["C", "2i", 0.2106, 0.6764, 0.5004], ["C", "2i", 0.2826, 0.7577, 0.8468], ["H", "2i", 0.1201, 0.1057, 0.1523], ["H", "2i", 0.1281, 0.6131, 0.2086], ["H", "2i", 0.1809, 0.7117, 0.9395], ["H", "2i", 0.3596, 0.1018, 0.4214], ["H", "2i", 0.3445, 0.9131, 0.9265], ["H", "2i", 0.368, 0.6117, 0.4776], ["H", "2i", 0.4362, 0.3411, 0.1048], ["O", "2i", 0.2007, 0.3183, 0.9349], ["O", "2i", 0.4463, 0.1724, 0.7503], ["O", "2i", 0.4568, 0.6322, 0.7893], ["N", "2i", 0.2675, 0.245, 0.7763]], "relaxed_in": "r²SCAN+rVV10", "starting_structure": "a measured one from the Crystallography Open Database"}, "ground_state": {"method": "r²SCAN+rVV10", "program": "our DFT code", "energy_above_hull_meV_per_atom": 388, "magnetic_order": "none"}, "notes_on_the_results": {"notes": ["The remaining notes are on the crystal's structure and ground state.", "Its volume ends 6% smaller than in the measured structure from which it began. The calculation leaves out thermal and zero-point expansion."]}, "run_times": {"this_property": ["Our DFT code, r²SCAN+rVV10 single point with density of states (36 atoms, 4×4×4 k-mesh, 648-point k-mesh for the density of states): 57 s on 16 vCPUs (AMD EPYC)."]}}